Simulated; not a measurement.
{"formula": "Au2SnGe", "space_group": "R-3m", "property": "Mössbauer parameters", "of": {"nucleus": "197Au"}, "method": {"name": "r²SCAN", "program": "dft", "known_error": "Those of linear gold(I) were 11 to 38% too small, and those of square-planar gold(III) up to 1.9 mm/s off, most of all where the measured one is near zero."}, "notes": ["Spin–orbit coupling is left out, which can move the gradients at and beside Au and Sn. In our tests it moved some heavy elements' by next to nothing, and Bi's in Bi₂Se₃ by over half.", "The line was fitted to shifts from −1.47 to +2.45 mm/s, so one outside that range may be further off."], "values": {"sites": {"Au": {"isomer_shift_mm_per_s": null, "quadrupole_splitting_mm_per_s": 0.34, "Vzz_1e21_V_per_m2": 3.16, "asymmetry": 0.08, "Vzz_axis": "along c"}}}, "structure": {"cell": {"a": 3.977, "c": 18.498}, "sites": [["Au", "6c", 0, 0, 0.2416], ["Sn", "3a", 0, 0, 0], ["Ge", "3b", 0, 0, 0.5]], "relaxed_in": "r²SCAN", "starting_structure": "a calculated one from the Alexandria database"}, "ground_state": {"method": "r²SCAN", "program": "dft", "energy_above_hull_meV_per_atom": 96, "magnetic_order": "none"}, "notes_on_the_results": {"notes": ["The parameters are for atoms at rest. Velocities are for the γ ray of 77.3 keV. The splitting has the sign of eQVzz, for the ground level's tabulated quadrupole moment Q of +547 mb (Stone, IAEA, INDC(NDS)-0833, 2021).", "At Au the isomer shift comes out as +4.97 mm/s.", "By Löwdin's projections in the DFT code, Au's d orbitals hold 9.58 electrons, and dxy + dx²−y² − (dxz + dyz)/2 − dz² is −0.02, with z along the axis of Vzz. These counts move charge from anions to cations, so they compare only between sites with like neighbours, and to about 0.03 electron. A positive imbalance makes Vzz more positive, but uneven p orbitals, which aren't counted, often outweigh it.", "The isomer shift is against a source in Pt, from the density at the nucleus by a straight line that is fitted to the measured shifts of 12 sites. It misses those by nearly a fifth of their range, so the shift isn't given as a value.", "The remaining notes are on the crystal's structure and ground state.", "The crystal's relaxation began in space group C2/m with 4 atoms in the primitive cell, and ended within 0.03 Å of the higher symmetry of space group R-3m."]}, "run_times": {"this_property": ["r²SCAN single point with electric field gradients (4 atoms, 11,760 k-points): 1.9 min on 16 vCPUs (Intel Xeon).", "r²SCAN single point with electric field gradients on a coarser k-mesh as a check (4 atoms, 4,851 k-points): 62 s on 4 vCPUs (Intel Xeon).", "r²SCAN single point (4 atoms, 2,601 k-points): 17 s on 16 vCPUs (AMD EPYC).", "Together these used 40 vCPU-minutes."]}}